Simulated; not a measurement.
{"formula": "Cs2Co3RhF12", "space_group": "C2/m", "property": "relaxed structure and formation energy", "method": {"name": "r²SCAN+U (U = 2.3 eV on Co)", "program": "dft", "known_error": "On oxides and halides with a U in our tests, it missed measured formation enthalpies by 0.03 eV per atom and volumes by 1% on average. Its competing phases and elements may have used any of our builds. Put on one zero, their energies agreed within 0.13 meV per atom in nine of ten, but about one magnetic run in fifty ended in another state."}, "notes": ["A learned potential took the relaxation's first steps, and DFT finished it. No distortion of lower symmetry was looked for, except any that an order of spins or orbitals brings, so the crystal may be unstable against one.", "The hull is built from a list of measured and predicted phases of these elements, in the same method. Most of those were relaxed by a learned potential and then loosely by DFT, which in a few left the potential's cell as it was.", "The energies of the metals with a U, and of O₂, F₂ and Cl₂, each have a shift that is fitted to measured formation enthalpies.", "In our tests on fluorides of Cr and Co, the method favoured the metal's higher valence by about 0.2 eV per metal atom, which bears on the energy above the hull.", "The states at the Fermi level are averaged over about 0.1 eV.", "A label such as Co1 counts that element's sites, in the structure's order.", "The formation energy is relative to bcc Cs, Co's fitted energy, fcc Rh and F₂'s fitted energy.", "Our list of phases has no other structure of this formula, so none was compared.", "r²SCAN+U can choose the wrong magnetic order, or give one to a crystal that really has none.", "With a U, an order of the d orbitals can distort a crystal far more than it really does."], "caution": "Some of these results are doubtful; see the notes after them.", "values": {"formation_energy_eV_per_atom": -2.418, "energy_above_hull_meV_per_atom": 7, "band_gap_eV": 0.0, "states_at_fermi_level_per_eV_per_atom": 0.45, "unenhanced_sommerfeld_coefficient_mJ_per_K2_per_mol_of_atoms": 1.07, "density_g_per_cm3": 4.56, "volume_Å3_per_atom": 15.66, "magnetic_order": "ferrimagnetic", "kind_of_order_is_decided_in_this_method": false, "net_moment_μB_per_formula_unit": 2.96, "dimensions_of_bonding": 3, "is_polar": false, "nearest_neighbours_Å": {"Co–F": 1.95, "Rh–F": 1.97, "Cs–F": 3.13}, "neighbours": {"Cs": "18 F (6 at 3.13 to 3.21 and 12 at 3.65 to 3.87 Å)", "Co1 and Co2": "6 F at 1.95 to 2.03 Å [CoF₆ octahedron, angles 86 to 94°]", "Rh": "6 F at 1.97 Å [RhF₆ octahedron, angles 86 to 94°]", "F1": "1 Rh at 1.97 Å, 1 Co at 2.01 Å (Rh–F–Co 137°) and 1 Cs at 3.21 Å", "F2 and F3": "2 Co at 1.95 to 1.98 Å (137 to 139° apart) and 2 Cs (1 at 3.13 to 3.16 and 1 at 3.65 to 3.66 Å)", "F4": "1 Rh at 1.97 Å, 1 Co at 2.03 Å (Rh–F–Co 134°) and 3 Cs (1 at 3.18, 1 at 3.66 and 1 at 3.73 Å)"}, "shortest_distances_of_other_pairs_Å": {"Co–Co": 3.66, "Co–Rh": 3.69}, "lowest_mixture_of_other_formulas": [{"formula": "CoF2", "space_group": "P4_2/mnm", "share_of_atoms": 0.5, "formation_energy_eV_per_atom": -2.363, "structure_is_from": "the Materials Project"}, {"formula": "Cs2RhF6", "space_group": "P-3m1", "share_of_atoms": 0.5, "formation_energy_eV_per_atom": -2.488, "structure_is_from": "the Materials Project"}], "energy_above_that_mixture_meV_per_atom": 7}, "structure": {"cell": {"a": 12.696, "b": 7.328, "c": 7.405, "beta": 125.09}, "sites": [["Cs", "4i", 0.3789, 0, 0.64], ["Co", "2a", 0, 0, 0], ["Co", "4e", 0.25, 0.25, 0], ["Rh", "2c", 0, 0, 0.5], ["F", "4i", 0.0702, 0, 0.3222], ["F", "4i", 0.3165, 0, 0.0632], ["F", "8j", 0.1233, 0.1936, 0.0676], ["F", "8j", 0.125, 0.1969, 0.6719]], "relaxed_in": "r²SCAN+U (U = 2.3 eV on Co)", "before_relaxation": {"source": "a calculated one from the Alexandria database", "space_group": "R-3m", "cell": {"a": 7.415, "c": 18.445}, "sites": [["Cs", "6c", 0, 0, 0.3797], ["Co", "9d", 0.5, 0, 0.5], ["Rh", "3a", 0, 0, 0], ["F", "18h", 0.1288, 0.8712, 0.1898], ["F", "18h", 0.1319, 0.8681, 0.9421]]}}, "notes_on_the_results": {"notes": ["The crystal's structure is within 0.1 Å of space group R-3m.", "The crystal's relaxation began in space group R-3m with 18 atoms in the primitive cell, and didn't keep that symmetry.", "Through its 6 F, each Co shares corners with 4 Co (Co–F–Co 137 to 139°) and 2 Rh. Through its 6 F, Rh shares corners with 6 Co. That count leaves out Cs.", "The magnetic order is undecided, since the lowest states are too close to rank with confidence.", "Occupations of the d shells' natural orbitals, out of 1 for each spin, with U = 2.3 eV on Co: Co2, majority 1.00 × 3, 0.99 × 2 and minority 1.00, 0.81, 0.12, 0.10, 0.04; Co1, majority 1.00 × 3, 0.99 × 2 and minority 1.00, 0.66, 0.15, 0.12, 0.06.", "The electrons with a U may settle in several states, and this is the lowest that a search found in this cell. The orbitals with a U have less symmetry than the starting structure, and the atoms were free to follow.", "Its Fermi level lies about 0.2 eV below a gap of about 2.0 eV, with 1 hole between them for every 18 atoms.", "The crystal comes out as a metal with its U, which suits insulators: a U favours moments, and an order of charges or orbitals that would open a gap can be missed."]}, "run_times": {"relaxation_and_ground_state": ["The learned potential PET-OMat, first guess at the structure, which DFT may not use (18 atoms): 6 s on 4 vCPUs (AMD EPYC).", "r²SCAN+U single point, 7 runs (18 atoms, spin-polarised): from 17 s (24 k-points, light settings) to 56 s (36 k-points) on 4 vCPUs (Intel Xeon), summing to 3.8 min.", "r²SCAN+U single point, 18 runs: from 13 s (18 atoms, 5×5×5 k-mesh, light settings) to 4.9 min (36 atoms, 60 k-points, spin-polarised, light settings) on 16 vCPUs (Intel Xeon), summing to 22 min.", "r²SCAN+U search for the lowest filling of the orbitals, 3 runs (18 atoms, 2×2×2 k-mesh, spin-polarised, light settings): 43 s to 27 min each on 4 vCPUs (Intel Xeon), summing to 40 min.", "r²SCAN+U relaxation, 7 runs (spin-polarised): from 48 s (18 atoms, 5×5×5 k-mesh, 5 steps) to 4.0 min (36 atoms, 72 k-points, 6 steps) on 16 vCPUs (Intel Xeon), summing to 12 min.", "r²SCAN+U single point with band energies, 2 runs (18 atoms, 384 k-points, spin-polarised): 55 s (bands at 18 k-points) and 82 s (bands at 239 k-points) on 16 vCPUs (Intel Xeon).", "Together these used 13 vCPU-hours."]}}